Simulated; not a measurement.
{"formula": "Sr2ZrO4", "space_group": "I4/mmm", "property": "elastic stiffness", "method": {"name": "r²SCAN, from the stresses under strains of about 1% with the atoms relaxed, at 0 K", "program": "dft", "known_error": "In our tests of r²SCAN on semiconductors and insulators without moments, the bulk modulus was typically 6% from the measured one (167 crystals), and the shear modulus 4%, mostly too high (57)."}, "notes": ["The constants are the independent ones, in Voigt's notation, with x along a and y in the plane of a and b.", "The first three moduli are a polycrystal's, as Hill's means of Reuss's and Voigt's bounds, and they give the sound speeds and the Debye temperature. The hydrostatic bulk modulus is a single crystal's, in the limit of zero pressure. The minimum conductivity is Cahill's estimate of what vibrations alone would carry in the same solid fully disordered, at high temperature, and isn't the crystal's.", "An elastically stable crystal can still have unstable vibrations.", "The remaining notes are on the crystal's structure and ground state.", "The gap in r²SCAN is typically 20 to 30% too narrow, by our tests."], "caution": "The crystal's structure or ground state is in some doubt; see the notes after the results.", "structure": {"cell": {"a": 4.12, "c": 12.752}, "sites": [["Sr", "4e", 0, 0, 0.3528], ["Zr", "2a", 0, 0, 0], ["O", "4c", 0, 0.5, 0], ["O", "4e", 0, 0, 0.1653]], "relaxed_in": "r²SCAN", "starting_structure": "a calculated one from the Materials Project"}, "values": {"bulk_modulus_GPa": 129, "shear_modulus_GPa": 72.7, "young_modulus_GPa": 184, "poisson_ratio": 0.26, "elastically_stable": true, "elastic_constants_GPa": {"C11": 262, "C12": 48.7, "C13": 74.5, "C33": 240, "C44": 63.4, "C66": 57.1}, "density_g_per_cm3": 5.07, "hydrostatic_bulk_modulus_GPa": 129, "bulk_modulus_bounds_GPa": [129, 129], "shear_modulus_bounds_GPa": [70.9, 74.6], "universal_anisotropy_index": 0.26, "bulk_over_shear_modulus": 1.77, "young_moduli_along_x_y_z_GPa": [236, 236, 204], "linear_compressibilities_along_x_y_z_per_TPa": [2.61, 2.61, 2.55], "longitudinal_sound_speed_km_per_s": 6.67, "transverse_sound_speed_km_per_s": 3.79, "mean_sound_speed_km_per_s": 4.21, "debye_temperature_K": 503, "minimum_lattice_thermal_conductivity_W_per_m_K": 1.3}, "ground_state": {"method": "r²SCAN", "program": "dft", "energy_above_hull_meV_per_atom": 34, "magnetic_order": "none"}, "notes_on_the_results": {"notes": ["The remaining notes are on the crystal's structure and ground state.", "Another structure of this formula, one built by analogy in space group P4_2/ncm, lies 20 meV per atom below the crystal."]}, "run_times": {"this_property": ["r²SCAN relaxation in a fixed cell for the elastic constants, 2 runs (7 atoms, 200 k-points, 5 steps): 9 s each on 16 vCPUs (AMD EPYC).", "r²SCAN relaxation in a fixed cell for the elastic constants, 3 runs (7 atoms, 200 k-points): from 7 s (1 step) to 20 s (4 steps) on 4 vCPUs (AMD EPYC), summing to 47 s.", "Together these used 7.9 vCPU-minutes."]}}